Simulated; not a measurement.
{"film": "amorphous ZrO₂", "guest": "Na", "method": "Plane-wave PAW DFT in our DFT code, at Γ, in fixed periodic cells with one added atom of the guest. Many starts were proposed by a learned potential, and r²SCAN found every structure here, with a cutoff of 330 eV, coarse grids and a held total spin. Energies are single points at those structures, with a free spin and the program's search for lower electronic states, in r²SCAN, r²SCAN+rVV10 and PBEsol at 570 eV, and in HSE06 and DD-PBE0 at 510 eV. (The cutoffs are smooth, and the program's warnings quote their upper ends, 10% higher.) Another method may prefer another site, spin or path than r²SCAN's. DD-PBE0 is PBE0 with 1/ε∞ of exact exchange, here 0.22. A full shell with a wide gap was tested for a magnetic state only in r²SCAN. There is no spin–orbit coupling, and no thermal or zero-point term. A cell's highest filled and lowest empty Kohn–Sham levels are given where they lie at the guest, shifted for its images, which can put them outside the gap.", "cells": "The film is modelled by 6 periodic cells, with no surface, which were chosen from 12 for a low energy and a wide gap. First the learned potential PET-MAD-S 1.6 quenched them from the melt at a median rate of about 70 K/ps, with springs to keep hot anions from pairing. r²SCAN, in an earlier build of our DFT code, then aged each by keeping whichever of over 100 local disturbances lowered it, and r²SCAN+rVV10 relaxed it to zero stress. This record uses 3 of them.", "check_against_measurements": "We found no measured energy of solution or charge level to check these against. Ten ions' bonds in silica, two silicate glasses and As₂Se₃ were a mean of 3.7% from those in X-ray absorption, and mostly too long, which missed our mark of 3%. The measured ions have compensating charges nearby, which these lack, and six are in a glass of another composition.", "known_errors": "Cells scatter by a median 0.14 eV, and in 10 trials another seed's first search moved the stablest energy by a mean of 0.15 eV (each about 6% of a typical one), and at worst by 0.65 eV. In cells four times as large, 9 energies at charge +1 moved by a mean of 0.02 eV (about 1%), 16 at +2 by 0.10 eV (2%), and 10 at higher charges by 0.25 eV (5%), and at worst by 0.53 eV. About a tenth of charged sites have a potential that is centred away from the guest, and can be further off. VASP's r²SCAN, at the same structures, differed from 21 energies of solution by a mean of 0.04 eV (1.5%). A search twice as hard found a site over 0.1 eV lower for 16 of 81 charges, and ended that much higher for 3. Real films have rarer and deeper sites, and other defects, than a few small cells do, and their density may differ.", "film_alone": {"atoms_in_a_cell": {"O": 72, "Zr": 36}, "density_g_per_cm3": 5.51, "r²SCAN_permittivity_at_Γ_as_a_median_of_three_cells": {"static": 21.48, "optical": 4.61}, "gap_at_Γ_eV": {"r²SCAN": 4.1, "r²SCAN+rVV10": 4.09, "PBEsol": 3.59, "HSE06": 5.17, "DD-PBE0": 5.66}}, "definitions": "An energy of solution is that of moving one atom from its own crystal (bcc Na, relaxed in each semilocal method on a dense mesh), or from the vacuum, to the lowest site found in a cell. Any electrons go to or from the middle of that method's gap. A real contact sets another Fermi level, and each eV higher adds the charge × 1 eV, so a negative energy needn't mean that the metal dissolves. A charge is the whole cell's, and needn't be the guest's oxidation state. Its images are corrected by Kumagai and Oba's scheme. Charges from 0 to +1 were tried. A learned potential relaxed over 100 starts in a cell, in its voids and its bonds, and at each charge r²SCAN relaxed the lowest few and some others. The guest replaces no atom, so a slow reaction with the film could end lower. A charge has values only if r²SCAN leaves no loose electron, hole or spin in the film in at least half of the cells, though the film's own bonds may take up or give a pair of electrons. A level under 0 or over the gap lies in a band. Two of the film's atoms count as bonded up to 0.33 Å over their covalent radii's sum, unless both are Si, Ge, B or P and they share two or more N, O or C neighbours. A bond is listed as broken or made only if their distance also changes by over 0.5 Å, and a metal's contacts with metals, Si or Ge aren't listed.", "stablest_charge_at_mid-gap": {"r²SCAN": "+1", "r²SCAN+rVV10": "+1", "PBEsol": "+1", "HSE06": "+1", "DD-PBE0": "+1"}, "its_mean_energy_of_solution_eV": {"from_its_crystal": {"r²SCAN": -2.32, "r²SCAN+rVV10": -2.46, "PBEsol": -2.14}, "from_the_free_atom": {"r²SCAN": -3.4, "r²SCAN+rVV10": -3.6, "PBEsol": -3.29, "HSE06": -3.35, "DD-PBE0": -3.32}}, "references'_moments_μB": {"the_free_atom": 1.0}, "methods_agree_on": {"the_sign_from_its_crystal": true, "the_sign_from_the_free_atom": true}, "by_charge": {"+1": {"mean_from_its_crystal_eV": {"r²SCAN": -2.32, "r²SCAN+rVV10": -2.46, "PBEsol": -2.14}, "mean_from_the_free_atom_eV": {"r²SCAN": -3.4, "r²SCAN+rVV10": -3.6, "PBEsol": -3.29, "HSE06": -3.35, "DD-PBE0": -3.32}, "r²SCAN_lowest_sites": {"cell 1": {"from_its_crystal_eV": -2.12, "charge_correction_in_that_eV": 0.08, "film's_bonds_changed": "none", "neighbours_Å": "O 2.17, O 2.24, O 2.25, O 2.30, O 2.39, O 2.63", "guest's_Bader_charge_e": 0.86, "cell's_moment_μB": 0, "atoms_within_3.6_Å_of_the_guest_xyz": "O -0.84 1.76 -0.95; O 1.47 -1.45 0.89; O -1.47 -1.70 -0.08; O -1.54 0.58 1.61; O -0.20 -0.34 -2.36; O 2.07 1.03 1.25; O 2.28 1.36 -1.32; Zr 3.00 -0.42 -0.04; Zr -1.98 2.47 0.62; Zr 0.07 -3.22 0.24; Zr -2.19 0.45 -2.34; Zr -2.38 -1.35 1.82; Zr 0.83 2.99 -1.25; O 0.74 -2.87 -1.72; Zr 1.97 -0.42 2.81; O 2.72 -1.08 -1.93; O -3.26 1.16 -0.63; Zr 1.68 0.39 -3.12"}, "cell 2": {"from_its_crystal_eV": -2.8, "charge_correction_in_that_eV": 0.08, "film's_bonds_changed": {"made": {"Zr–O": 1}}, "neighbours_Å": "O 2.30, O 2.31, O 2.35, O 2.36, O 2.49, O 2.52", "guest's_Bader_charge_e": 0.88, "cell's_moment_μB": 0, "atoms_within_3.6_Å_of_the_guest_xyz": "O -1.00 1.89 0.83; O -1.68 -1.33 -0.87; O 0.48 -0.71 2.19; O 2.31 -0.48 -0.03; O 0.60 -0.59 -2.35; O 1.09 1.94 -1.19; Zr 2.43 -0.38 2.04; Zr -1.50 -0.82 -2.76; Zr -0.24 3.29 -0.44; Zr 2.36 -1.63 -1.75; O 2.43 1.79 1.47; O 0.89 -3.04 -1.35; Zr 3.15 1.48 -0.67; Zr -2.52 1.49 2.05; O -3.38 -0.24 1.18"}, "cell 3": {"from_its_crystal_eV": -2.05, "charge_correction_in_that_eV": 0.09, "film's_bonds_changed": "none", "neighbours_Å": "O 2.23, O 2.24, O 2.31, O 2.43, O 2.86, O 2.89", "guest's_Bader_charge_e": 0.87, "cell's_moment_μB": 0, "atoms_within_3.6_Å_of_the_guest_xyz": "O -0.47 -2.17 0.14; O -0.72 0.98 1.88; O -0.65 -0.52 -2.15; O 2.19 0.73 0.77; O -1.84 2.17 -0.27; O 2.33 -1.51 -0.81; O 0.86 2.81 -0.34; Zr -2.03 -1.85 -1.40; Zr 0.95 2.21 1.94; Zr 2.56 1.74 -1.10; Zr 1.21 -3.19 -0.44; Zr -0.75 3.02 -1.76; O -3.39 -0.20 -1.11"}}}}, "charges_with_no_value": {"0": "In r²SCAN an electron lies in the film, away from the guest, in most or all of the cells."}, "run_times": ["the guest's starting places, by geometry alone, 3 runs: 5 to 6 s each on 4 vCPUs (AMD EPYC).", "relaxations with a learned potential, and not DFT, 12 runs (109 atoms): 6 to 19 s each on one shared H100.", "relaxations at each charge, in r²SCAN at the searches' cutoff, in our DFT code, 3 runs (109 atoms): 535 to 789 s each on 8 vCPUs (AMD EPYC, Intel Xeon).", "single points in r²SCAN, then r²SCAN+rVV10, then PBEsol, with the search for lower states, in our DFT code, 6 runs (108 to 109 atoms): 92 to 212 s each on 8 vCPUs (AMD EPYC).", "single points in HSE06, then DD-PBE0, with the search for lower states, in our DFT code, 6 runs (108 to 109 atoms): 14 to 18 s each on one H200.", "relaxations of the film with the guest taken out, in r²SCAN at the searches' cutoff, in our DFT code, 3 runs (108 atoms): 59 to 177 s each on 4 vCPUs (Intel Xeon).", "the free atom in r²SCAN, in our DFT code (1 atoms): 24 s on 8 vCPUs (AMD EPYC).", "the free atom in r²SCAN+rVV10, in our DFT code (1 atoms): 30 s on 8 vCPUs (AMD EPYC).", "the free atom in PBEsol, in our DFT code (1 atoms): 10 s on 8 vCPUs (AMD EPYC).", "the free atom in HSE06, in our DFT code (1 atoms): 23 s on 8 vCPUs (AMD EPYC).", "the free atom in DD-PBE0, in our DFT code (1 atoms): 25 s on 8 vCPUs (AMD EPYC).", "the guest's own crystal, relaxed in r²SCAN, in our DFT code (1 atoms): 10 s on 8 vCPUs (AMD EPYC).", "the guest's own crystal, relaxed in r²SCAN+rVV10, in our DFT code (1 atoms): 10 s on 8 vCPUs (AMD EPYC).", "the guest's own crystal, relaxed in PBEsol, in our DFT code (1 atoms): 8 s on 8 vCPUs (AMD EPYC)."]}